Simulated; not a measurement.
{"formula": "ScGa(BO3)2", "space_group": "R-3", "property": "electronic permittivity and Born charges", "method": {"name": "HSE06 perturbation theory, with the ions held, on the structure from r²SCAN", "program": "dft", "known_error": "In our tests of HSE06 on 19 crystals without moments, the electronic permittivity was typically 2% from the measured one, and at worst 35% too low."}, "notes": ["The indices and the reflectance, at normal incidence, hold well below the gap and above the vibrations, and the polarisability is by Clausius and Mossotti's relation. A single permittivity is a mean over directions, and the single index and the reflectance follow from the mean electronic permittivity. The principal indices are listed lowest first, and the birefringence is their spread.", "Tensors have x along a and y in the plane of a and b, and a Born tensor is that of the atom at its site's listed position, with a row for each direction of the field.", "The structure's stability wasn't tested in HSE06.", "The remaining notes are on the crystal's structure and ground state.", "The gap in r²SCAN is typically 20 to 30% too narrow, by our tests."], "structure": {"cell": {"a": 4.659, "c": 14.808}, "sites": [["Sc", "3a", 0, 0, 0], ["Ga", "3b", 0, 0, 0.5], ["B", "6c", 0, 0, 0.2442], ["O", "18f", 0.0129, 0.3018, 0.2461]], "relaxed_in": "r²SCAN", "starting_structure": "a calculated one, made by putting other elements into a structure from the Materials Project or the Crystallography Open Database and relaxing it with the learned potential PET-OMat"}, "values": {"electronic_permittivity": 3.39, "refractive_index": 1.84, "principal_refractive_indices": [1.787, 1.868, 1.868], "birefringence": 0.081, "reflectance_below_the_gap": 0.088, "electronic_polarisability_Å3_per_formula_unit": 9.83, "electronic_permittivity_tensor": [[3.49, 0, 0], [0, 3.49, 0], [0, 0, 3.19]], "born_charges_e": [{"site": "Sc", "mean": 3.92, "tensor": [[3.87, 0.15, 0], [-0.15, 3.87, 0], [0, 0, 4.01]]}, {"site": "Ga", "mean": 3.5, "tensor": [[3.49, -0.05, 0], [0.05, 3.49, 0], [0, 0, 3.52]]}, {"site": "B", "mean": 2.28, "tensor": [[2.92, -0.06, 0], [0.06, 2.92, 0], [0, 0, 0.98]]}, {"site": "O", "mean": -2.0, "tensor": [[-2.05, 0.4, 0.47], [0.39, -2.36, 0.18], [0.42, 0.16, -1.58]]}]}, "ground_state": {"method": "r²SCAN", "program": "dft", "energy_above_hull_meV_per_atom": 0, "magnetic_order": "none"}, "run_times": {"this_property": ["HSE06 single point (10 atoms, 25 k-points): 5 s on 16 vCPUs (AMD EPYC).", "HSE06 DFPT permittivity and Born charges with their ground state (10 atoms, 25 k-points, further k-points of its own for the field's response): 18 s on 16 vCPUs (AMD EPYC).", "Together these used 6.1 vCPU-minutes."]}}